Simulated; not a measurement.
{"formula": "CaBiUO2", "space_group": "I4mm", "property": "a calculation that gave no result", "of": {"calculation": "the analysis of the shells"}, "method": {"name": "the analysis of the shells, for the crystal as relaxed in r²SCAN", "program": "dft"}, "notes": ["The remaining notes are on the crystal's structure and ground state.", "A partly filled 5f shell has several states in r²SCAN, and a calculation can end in one that is up to 0.1 eV per atom above the lowest, with another gap and another ranking of the magnetic orders. In our tests, r²SCAN's volumes for metals with moments on uranium ran from 4% too small to 7% too large.", "DFT can miss strong correlation in the 5f bands of uranium, so the real states at the Fermi level may be quite different.", "Without a U, r²SCAN can turn an insulating oxide or halide with moments into a metal.", "r²SCAN can give a metal moments that are too large, or that the real one lacks, and can choose the wrong order."], "caution": "The crystal's structure or ground state is in some doubt; see the notes after the results.", "structure": {"cell": {"a": 3.923, "c": 13.442}, "sites": [["Ca", "2a", 0, 0, 0], ["Bi", "2a", 0, 0, 0.3365], ["U", "2a", 0, 0, 0.6697], ["O", "4b", 0, 0.5, 0.0959]], "relaxed_in": "r²SCAN", "starting_structure": "a calculated one from the Alexandria database"}, "ground_state": {"method": "r²SCAN", "program": "dft", "energy_above_hull_meV_per_atom": 4, "magnetic_order": "ferromagnetic", "kind_of_order_is_decided_in_this_method": false}, "notes_on_the_results": {"notes": ["The DFT code has no result, since this run didn't finish.", "The remaining notes are on the crystal's structure and ground state.", "The ground state's moments on uranium are the spins alone, without the orbital moments that spin–orbit coupling brings. The real moments on uranium, and their order, may be quite different, and in many such metals they vanish.", "The magnetic order is undecided, since the lowest states are too close to rank with confidence.", "A distortion to a lower symmetry strains the crystal by up to 0.2% and shifts atoms by up to 0.03 Å, which is averaged out in the structure that is given.", "Spin–orbit coupling takes the ground state's density of states at the Fermi level from 0.22 to 0.32 per eV per atom."]}, "run_times": {"this_calculation": ["r²SCAN single point with density of states, with its SCF unconverged, 2 runs (20 atoms, 10×10×10 k-mesh, 18×18×18 k-mesh for the density of states, spin-polarised): 2.0 to 4.0 h each on 16 vCPUs (Intel Xeon).", "r²SCAN single point with density of states, out of memory (20 atoms, 10×10×10 k-mesh, 18×18×18 k-mesh for the density of states, spin-polarised): 8 s on 32 vCPUs (Intel Xeon).", "Together these used 96 vCPU-hours."]}}